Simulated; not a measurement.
{"formula": "MnRhAu2", "space_group": "P4/mmm", "property": "magnetocrystalline anisotropy and orbital moments", "method": {"name": "r²SCAN with spin–orbit coupling, in the projected form, by second variation, summed by tetrahedra", "program": "dft", "known_error": "On 20 ferromagnetic metals in our tests, given their measured structures and orders, it had the measured easy direction for 16 and the anisotropy constant within a factor of two for 10, but another order can reverse its sign. r²SCAN has no unique form for spins that can tilt. On 60 random magnets with small cells, in the DFT code but with smearing, older PAW data and coarser k-meshes, the spin–orbit part in its multicollinear form, which we trust less, differed from the projected form's by a median of 21%, and had the other sign for 6. In the projected form, second variation came within 10% of self-consistent runs for 56 of the 58 of those that had both."}, "notes": ["The anisotropy is for 0 K, and includes the dipolar energy. We haven't tested the orbital moments against measurements.", "The remaining notes are on the crystal's structure and ground state.", "r²SCAN can give a metal moments that are too large, or that the real one lacks, and can choose the wrong order."], "caution": "Some of these results are doubtful; see the notes after them.", "values": {"anisotropy_constant_MJ_per_m3": 0.059, "anisotropy_energy_meV_per_magnetic_atom": 0.023, "easy_axis": "c", "direction_is_clear_of_the_k_point_error": false, "orbital_moments_μB": {"spins along c": {"Mn": 0.017, "Rh": -0.004}, "spins along a": {"Mn": 0.009, "Rh": -0.01}}}, "structure": {"cell": {"a": 3.961, "c": 4.024}, "sites": [["Mn", "1a", 0, 0, 0], ["Rh", "1c", 0.5, 0.5, 0], ["Au", "2e", 0, 0.5, 0.5]], "relaxed_in": "r²SCAN", "starting_structure": "a calculated one from the Alexandria database"}, "ground_state": {"method": "r²SCAN", "program": "dft", "energy_above_hull_meV_per_atom": 13, "magnetic_order": "antiferromagnetic"}, "notes_on_the_results": {"notes": ["In the calculated order, spins are parallel out to 3.96 Å, and opposed in all of the Mn–Mn pairs at 4.02 Å and in none at 5.60 Å. The real crystal's pattern can be another.", "Spin–orbit coupling is added to the collinear state by second variation. In r²SCAN the spin moments within atomic spheres are Mn ±4.25, Rh ±0.18 μB.", "The easy axis comes out as c. Spins at right angles to it, along a, cost 0.0231 meV per magnetic atom more, so K = 0.059 MJ/m³, to within about 0.048 from the k-points and how they are summed. K is too near its error, so which direction is easier isn't settled.", "In meV per magnetic atom, the energy along a less that along c is made of +0.191 from spin–orbit coupling in second variation with smearing, −0.038 from removing the smearing and −0.130 from the dipolar fields between the atoms (without a sample's shape). Half the change in each element's spin–orbit energy is Mn +0.143, Rh −0.338, Au +0.329. That splits what two elements cause together equally between them, and would add up to the first part if second order were exact.", "Orbital moments are means over a site's atoms, projected on orthogonalised (Löwdin) atomic orbitals, in second variation, and positive where parallel to the atom's spin.", "The elements' parts nearly cancel, so second variation may be far off a self-consistent result.", "The dipolar part is summed over the spin density of the run without spin–orbit coupling. It leaves out each atom's field on itself, taking an atom to be all the points that lie nearest to it.", "In its projected form, r²SCAN sees the spin density only along the direction that is being tested, so a tilt of the spins away from that direction has no exchange field.", "The finest k-mesh has 3,456 points. The directions' energies are summed on it by tetrahedra, which have no smearing but converge more slowly with the k-mesh. The density, the spin and orbital moments and the elements' shares have a Gaussian smearing of 0.1 eV. The PAW data and the cutoff, of 528 eV, are the defaults of the DFT code."]}, "run_times": {"this_property": ["r²SCAN single point (8 atoms, 432 k-points, spin-polarised): 41 s on 4 vCPUs (Intel Xeon).", "NumPy and SciPy, dipolar sum over the spin density: 6 s on 4 vCPUs (Intel Xeon).", "r²SCAN single point with force-theorem magnetic anisotropy, continued from the converged state (8 atoms, 432 k-points, 3,456-point k-mesh for the non-self-consistent bands, spin-polarised): 6.5 min on 4 vCPUs (Intel Xeon).", "Together these used 29 vCPU-minutes."]}}